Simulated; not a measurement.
{"formula": "LiTaO3", "space_group": "R3c", "property": "a dopant's or impurity's charge states, levels and formation energy", "of": {"defect": "C on O's site"}, "series": ["Guests on O's site in LiTaO3 (R3c)", "C on O's site in different crystals"], "results": {"r²SCAN": {"method": {"name": "r²SCAN supercell at one k-point, searched from several starting structures in PBEsol, with more supplied afterwards, corrected for its size, and set against HSE06's band edges, with the energies of the states that are stable or nearly so from a larger supercell of 190 atoms", "program": "VASP 6.6.1 for the supercells and the alignment of the band edges, and our DFT code for the host's permittivities, gap in HSE06 and competing phases, with our own scripts for the search, the relaxations and the size correction", "known_error": "As it's run here, against 16 measured levels of s and p elements on a site (12 in Si or Ge), this method was 0.09 eV off on average, or 7% of the gap (34% at worst), where guessing mid-gap is 31% off. That passed our mark. It gave no value for 2 more. The tests of the method as it's run here weren't blind: the calculation, and our rules for which values count, were refined after results on those cases had been seen, though nothing was fitted to them. Formation energies were checked only for 8 interstitial 3d metals in Si, and were 0.43 eV (16%) from measured ones on average, and mostly too low.", "formation_energies": "They are VASP's, all lowered by 0.30 eV, which is our DFT code's difference from it on single points at a charge of +4, each with its own elements. That is because VASP's PAW files here are lighter. At a charge of −2 the shifted energy still lies about 0.27 eV below our DFT code's. The codes' difference can change with the guest's valence and bonds, so at another charge most of that shift may not apply."}, "values": {"host_band_gap_in_HSE06_eV": 5.44, "stable_charges": [6, 4, -2], "further_charges_may_be_stable": true, "transition_levels": [{"charges": "+6/+4", "above_valence_band_eV": 2.64, "below_conduction_band_eV": 2.79}, {"charges": "+4/-2", "above_valence_band_eV": 3.4, "below_conduction_band_eV": 2.04}], "formation_energy_with_fermi_level_at_valence_band_top_eV": {"+6": -14.42, "+4": -9.14, "+3": -5.45, "+2": -2.05, "+1": 1.34, "0": 4.62, "-1": 7.88, "-2": 11.26}, "formation_energy_with_fermi_level_in_mid_gap_eV": 1.74, "growth_for_these_energies": {"favours_the_defect": "most", "chemical_potentials_from_elements_at_0_K_eV": {"C": 0.0, "O": -3.96}, "in_equilibrium_with": ["elemental C", "solid TaC from the Materials Project", "solid Li₃TaO₄ from the Materials Project"]}}, "bader_charges": {"method": "Bader's partition of r²SCAN's density in our DFT code, on VASP's structures and spins, in units of e. They are usually much smaller than formal charges.", "by_the_cell's_charge": {"+6": {"guest": 2.37, "atom_that_it_replaces": -1.32, "nearest_neighbours": [{"element": "O", "count": 3, "in_the_perfect_crystal": -1.32}]}, "+4": {"guest": 1.18, "atom_that_it_replaces": -1.32, "nearest_neighbours": [{"element": "O", "count": 2, "in_the_perfect_crystal": -1.32}]}, "−2": {"guest": -1.65, "atom_that_it_replaces": -1.32, "nearest_neighbours": [{"element": "Li", "count": 2, "mean_charge": 0.9, "in_the_perfect_crystal": 0.91}, {"element": "Ta", "count": 2, "mean_charge": 2.71, "in_the_perfect_crystal": 3.05}]}}}, "second_code": {"method": "Our DFT code repeated the stable states in r²SCAN as single points on VASP's structures and spins, with its own PAW files and its own energies of the elements. It then searched each for a lower electronic state, with the spin free and the atoms held. The structures, the band edges, any change in a larger supercell and any hydrogen-like estimate are taken from the first calculation, so those aren't checked.", "levels_above_valence_band": {"(+6/+4)": {"VASP_eV": 2.64, "dft_eV": 2.73, "difference_as_percent_of_the_gap": 1.5}, "(+4/−2)": {"VASP_eV": 3.4, "dft_eV": 3.44, "difference_as_percent_of_the_gap": 0.8}}, "formation_energy_from_the_elements_in_mid_gap": {"VASP_eV": 5.99, "dft_eV": 5.7, "difference_as_percent": -5.0}, "search_by_charge": {"+6": "It found no state more than 0.05 eV lower.", "+4": "It found no state more than 0.05 eV lower.", "−2": "It found no state more than 0.05 eV lower."}}, "g0w0": {"method": "Our DFT code ran G₀W₀ from r²SCAN, without spin–orbit coupling, on the host's own cell, with a k-mesh of 3×3×3, and on the defect's closed shells, with the supercell's 80 sites and one k-point. A closed shell's quasiparticle gives the level with the atoms held, and our own code corrects that for the cell's size, taking its charge as a point. VASP's energy of the relaxation that follows is added where an electron leaves, and subtracted where one arrives. A level that takes several electrons at once is the mean of its steps. These levels weren't converged in the cell's size or checked against measurements, and a d or f level can depend strongly on the functional from which G₀W₀ starts.", "host's_gap_eV": 5.8, "levels": {"(+6/+4)": {"r²SCAN's_level_as_percent_of_HSE06's_gap": 49, "no_value_in_G₀W₀": "Some of the charge went to a band."}}}}, "HSE06": {"method": {"name": "HSE06 supercell at one k-point, with the atoms relaxed from where r²SCAN left them after a search in PBEsol, and from the structures that were supplied afterwards, and corrected for its size, with r²SCAN's changes of energy in a larger supercell of 190 atoms", "program": "Our DFT code, after the semilocal runs in VASP 6.6.1, with our own scripts for the search, the relaxations and the size correction", "known_error": "As it's run here, against 18 measured levels of s and p elements on a site (13 in Si or Ge), this method was 0.08 eV off on average, or 9% of the gap (36% at worst), and mostly too high, where guessing mid-gap is 32% off. That passed our mark. The tests of the method as it's run here weren't blind: the calculation, and our rules for which values count, were refined after results on those cases had been seen, though nothing was fitted to them."}, "values": {"host_band_gap_eV": 5.43, "stable_charges": [6, 4, -2], "further_charges_may_be_stable": true, "transition_levels": [{"charges": "+6/+4", "above_valence_band_eV": 2.85, "below_conduction_band_eV": 2.58}, {"charges": "+4/-2", "above_valence_band_eV": 3.55, "below_conduction_band_eV": 1.88}]}}, "DD-RSH-CAM": {"method": {"name": "DD-RSH-CAM supercell at one k-point, with the atoms relaxed from where r²SCAN left them after a search in PBEsol, and from the structures that were supplied afterwards, and corrected for its size, with r²SCAN's changes of energy in a larger supercell of 190 atoms", "program": "Our DFT code, after the semilocal runs in VASP 6.6.1, with our own scripts for the search, the relaxations and the size correction", "known_error": "As it's run here, against 16 measured levels of s and p elements on a site (13 in Si or Ge), this method was 0.10 eV off on average, or 10% of the gap (42% at worst), and mostly too high, where guessing mid-gap is 31% off. That passed our mark. It gave no value for 2 more. The tests of the method as it's run here weren't blind: the calculation, and our rules for which values count, were refined after results on those cases had been seen, though nothing was fitted to them."}, "values": {"host_band_gap_eV": 6.54, "stable_charges": [4, -2], "further_charges_may_be_stable": true, "transition_levels": [{"charges": "+4/-2", "above_valence_band_eV": 4.37, "below_conduction_band_eV": 2.17}]}}}, "formation_energy_from_the_elements_in_mid_gap": {"about": "The guest comes from its element at 0 K, and any atom that it replaces returns to its own, so no compound limits their chemical potentials. The Fermi level is in the middle of HSE06's gap, and each method has its own lowest charge there. The elements have r²SCAN's structures and magnetic orders in each method, but for weak moments and moves worth under 0.05 eV, and any change that r²SCAN found in a larger supercell is added in each. Unless it's noted otherwise, the r²SCAN and rev-vdW-DF2 values are VASP's, shifted by our DFT code's difference from it on single points in r²SCAN. The HSE06 value comes from the same code and supercells as its levels, with no dispersion forces. The rev-vdW-DF2 value comes from single points in VASP on r²SCAN's structures and spins, at each charge within 0.5 eV of the lowest in r²SCAN. HSE06's and rev-vdW-DF2's formation energies haven't been checked against measurements. The shift of VASP's values is 0.30 eV downwards.", "r²SCAN": {"program": "VASP, shifted towards our DFT code", "charge": 4, "energy_eV": 5.7}, "HSE06": {"no_value": "It isn't settled in this method."}, "rev-vdW-DF2": {"program": "VASP, shifted towards our DFT code", "charge": 4, "energy_eV": 5.7}, "agreement": {"on_the_sign": "they agree", "spread_eV": 0.0, "spread_as_percent_of_the_mean_size": 0}}, "explaining_quantities": {"about": "These are for the first supercell, and the charges that came out stable, except those whose energy is only an estimate. Each functional relaxes from the last one's structure, and stops once it's predicted to gain under 8 meV more (16 in r²SCAN, after its first step), so distances may be a few hundredths of an Å off its own minimum, or still the last one's. One k-point can split bonds that should be equal, by as much as 6% for a soft centre in a narrow gap, and so a splitting of that size doesn't show a real distortion. A guest's move off its site may be false too. Orbitals are Kohn–Sham ones at the supercell's one k-point, which misses the band edges, and count from that functional's own valence-band top with no correction for the cell's charge, so they aren't transition levels. The nearest atoms needn't all be bonded.", "host_band_edges_on_r²SCAN's_structure_with_the_mean_potentials_aligned": {"r²SCAN": {"valence_band_top_eV": 0.0, "conduction_band_bottom_eV": 4.33}, "HSE06": {"valence_band_top_eV": -0.72, "conduction_band_bottom_eV": 4.71}}, "host_static_permittivity_in_r²SCAN_principal_values": [34.2, 39.5, 39.5], "r²SCAN": {"moments_and_shares": "within VASP's atomic spheres", "nearest_atoms_of_the_replaced_atom_Å": {"Ta": [1.92, 2.06], "Li": [2.03, 2.27]}, "by_charge": {"+6": {"nearest_atoms_Å": {"O": [1.31], "Li": [2.49]}, "guest_off_its_site_Å": 2.89, "largest_move_of_a_host_atom_Å": 1.35, "the_cell's_moment_μB": 0, "highest_filled_orbital": {"eV": -0.05, "percent_on_the_guest": 0}, "lowest_empty_orbital": {"eV": 4.23, "percent_on_the_guest": 0}}, "+4": {"nearest_atoms_Å": {"O": [2.48], "Ta": [2.29]}, "guest_off_its_site_Å": 1.65, "the_cell's_moment_μB": 0, "highest_filled_orbital": {"eV": 0.45, "percent_on_the_guest": 19}, "lowest_empty_orbital": {"eV": 3.98, "percent_on_the_guest": 20}}, "-2": {"nearest_atoms_Å": {"Ta": [1.89, 1.9], "Li": [2.07, 2.21]}, "guest_off_its_site_Å": 0.11, "largest_move_of_a_host_atom_Å": 0.18, "the_cell's_moment_μB": 0, "highest_filled_orbital": {"eV": 1.9, "percent_on_the_guest": 34}, "lowest_empty_orbital": {"eV": 4.35, "percent_on_the_guest": 0}}}}, "HSE06": {"moments_and_shares": "Hirshfeld's and Voronoi's, in our DFT code", "nearest_atoms_of_the_replaced_atom_Å": {"Ta": [1.91, 2.06], "Li": [2.05, 2.28]}, "by_charge": {"+6": {"nearest_atoms_Å": {"Li": [2.51]}, "guest_off_its_site_Å": 2.87, "largest_move_of_a_host_atom_Å": 1.34, "the_cell's_moment_μB": 0, "highest_filled_orbital": {"eV": -0.05, "percent_on_the_guest": 0}, "lowest_empty_orbital": {"eV": 5.37, "percent_on_the_guest": 0}}, "+4": {"nearest_atoms_Å": {"O": [2.48], "Ta": [2.27]}, "guest_off_its_site_Å": 1.63, "the_cell's_moment_μB": 0, "highest_filled_orbital": {"eV": 0.54, "percent_on_the_guest": 29}, "lowest_empty_orbital": {"eV": 5.17, "percent_on_the_guest": 22}}, "-2": {"nearest_atoms_Å": {"Ta": [1.89, 1.92], "Li": [2.07, 2.21]}, "guest_off_its_site_Å": 0.13, "largest_move_of_a_host_atom_Å": 0.18, "the_cell's_moment_μB": 0, "highest_filled_orbital": {"eV": 2.34, "percent_on_the_guest": 49}, "lowest_empty_orbital": {"eV": 5.51, "percent_on_the_guest": 0}}}}, "DD-RSH-CAM": {"moments_and_shares": "Hirshfeld's and Voronoi's, in our DFT code", "nearest_atoms_of_the_replaced_atom_Å": {"Ta": [1.91, 2.06], "Li": [2.06, 2.28]}, "by_charge": {"+4": {"nearest_atoms_Å": {"O": [2.49], "Ta": [2.27]}, "guest_off_its_site_Å": 1.62, "largest_move_of_a_host_atom_Å": 1.25, "the_cell's_moment_μB": 0, "highest_filled_orbital": {"eV": 0.83, "percent_on_the_guest": 34}, "lowest_empty_orbital": {"eV": 6.41, "percent_on_the_guest": 13}}, "-2": {"nearest_atoms_Å": {"Ta": [1.89, 1.92], "Li": [2.08, 2.22]}, "guest_off_its_site_Å": 0.13, "largest_move_of_a_host_atom_Å": 0.17, "the_cell's_moment_μB": 0, "highest_filled_orbital": {"eV": 2.68, "percent_on_the_guest": 50}, "lowest_empty_orbital": {"eV": 6.64, "percent_on_the_guest": 0}}}}}, "structure": {"host": {"relaxed_in": "r²SCAN", "relaxed_by": "our DFT code", "cell": {"a": 5.137, "c": 13.801}, "sites": [["Li", "6a", 0, 0, 0], ["Ta", "6a", 0, 0, 0.2171], ["O", "18b", 0.0471, 0.3436, 0.286]], "starting_structure": "a measured one from the Crystallography Open Database"}, "defect_in_r²SCAN": {"supercell_vectors_Å": [[5.137, -8.898, 0.0], [-5.137, -8.898, 0.0], [-5.137, -2.966, -9.201]], "the_16_nearest_atoms_from_the_guest_by_charge_Å": {"+6": [["O", -0.73, 0.86, 0.61], ["O", -0.24, -0.51, -1.15], ["O", 1.05, -0.45, 0.65], ["Li", 0.88, 0.99, -2.11], ["Li", -1.8, -0.79, 1.62], ["O", -0.72, -2.37, 0.89], ["Ta", 0.93, -2.52, -0.16], ["Ta", 0.97, 0.94, 2.4], ["O", -0.2, 2.48, -1.43], ["O", 1.82, 2.09, 1.03], ["O", -0.13, -0.44, 3.14], ["Ta", -1.67, 2.71, -0.16], ["O", 2.74, 0.88, -1.39], ["O", 2.4, -1.87, -1.23], ["Ta", -1.71, -0.85, -2.76], ["O", -2.68, -1.8, -1.39]], "+4": [["O", 0.27, -0.33, -1.23], ["O", 0.66, 0.95, 0.59], ["Ta", -0.71, -2.17, -0.2], ["O", 0.9, -2.14, 0.85], ["Li", -0.81, 1.24, -2.08], ["Li", 1.92, -0.59, 1.63], ["Ta", -0.74, 1.21, 2.31], ["O", -1.65, 2.25, 0.89], ["O", -2.26, -1.59, -1.26], ["O", 0.25, -0.23, 3.06], ["O", 0.3, 2.75, -1.51], ["O", 2.53, 1.17, -1.52], ["O", -2.67, 1.17, -1.51], ["Ta", 2.05, -0.36, -2.58], ["Ta", 1.92, 2.72, -0.34], ["O", 2.79, -1.7, -1.43]], "-2": [["Ta", 0.69, -1.53, -0.88], ["Ta", 0.65, 1.26, 1.27], ["Li", -1.92, -0.09, 0.76], ["Li", 0.74, 1.32, -1.61], ["O", -0.19, 2.78, 0.07], ["O", 2.36, 1.59, 0.09], ["O", 1.68, -0.33, -2.29], ["O", -0.93, 1.21, 2.43], ["O", -0.84, -1.48, -2.34], ["O", -1.18, 1.44, -2.27], ["O", 1.76, 0.06, 2.38], ["O", -0.28, -2.96, 0.04], ["O", 2.43, -1.81, 0.03], ["O", -1.19, -1.54, 2.36], ["O", -2.85, 1.56, 0.05], ["O", -2.77, -1.78, 0.06]]}}}, "notes": {"on all the methods": ["Charges from +6 to −2 were calculated, in a supercell of 80 atoms whose images lie 10.3 Å apart. There, at one mean-value k-point, away from Γ, VASP relaxed 154 defect structures with PBEsol, and then, with r²SCAN, the best at each charge that the defect held. A relaxation stops, often at its first step in the second functional, once it is predicted to gain under 4 meV more in the first or 8 meV in the second (16 after its first step), and that gain is counted. One that runs out of steps may have up to 50 meV left. The size correction (after Kumagai and Oba) uses a static permittivity of 34 to 39 by axis. Of the structures in PBEsol, 60 began from random distortions, at charges of +4, +3, +2, +1, 0, −1 and −2. Where PBEsol left other forms near the best there, the lowest few were relaxed in r²SCAN too. Last, eleven in PBEsol began from the best structure of a nearby charge. That stage found no clearly lower state that is counted. After all that, two more structures were supplied, since earlier runs suggested a lower state or a further stable charge. At +6 there was one that this study's own search had found and set aside, since atoms that it pushes outwards end in the far half of the first supercell. At +5 there was one that we had relaxed in PBEsol from a form that this study's own search had set aside. Each was relaxed in r²SCAN in the first supercell and, if it was sound there, in the larger one, which decides. At +6 and +5 it gave the only state that the defect holds by itself in r²SCAN. A form that had been set aside was also relaxed in PBEsol at any nearby charges that the defect held, and was supplied there only if it then seemed likely to win. At +6 one Li that has left its site ends 3.3 Å from the defect's centre in the first supercell. Such a form may be two defects that would part further in a crystal, and the size correction takes its charge as one point, so its energy is less sure than usual.", "Only the nearest neighbours are listed, so longer bonds may be left out.", "Every value leaves out spin–orbit coupling, which in r²SCAN narrows the host's gap by 0.12 eV (3%).", "The host was relaxed with its symmetry kept. On a coarser k-mesh that both codes took, VASP's gap with the supercell's PAW files differs from our DFT code's in HSE06 by −0.098 eV (−1.8%), and in DD-RSH-CAM by −0.198 eV (−3.0%). The conduction-band bottom is set by our DFT code's gap, so depths below it from VASP's cells would change by as much against VASP's own.", "DD-RSH-CAM's share of exact exchange comes from the electronic permittivity in r²SCAN, and wasn't made self-consistent. Fitted to the screening in the random-phase approximation on r²SCAN's bands, its inverse range is 1.42 Å⁻¹.", "The search can still miss a lower structure. In 91 settled defects of a random sample, twelve further random starting structures at each charge that they held lowered the least energy at some Fermi level by over 0.1 eV in 11, in r²SCAN's first supercell. The median of those falls was 0.4 eV (17% of the gap), and the largest 1.9 eV. Counting unstable charges too, 27 of 424 states fell by over 0.1 eV. This record's values include no such further random structures.", "To scale any error here, 0.1 eV is 1.8% of this crystal's gap in HSE06. The tests and other runs of ours that the methods' notes cite mostly used earlier builds of the programs."], "on r²SCAN": ["Aligned by the mean electrostatic potential, HSE06's valence-band top lies 0.72 eV below r²SCAN's, and its conduction-band bottom 0.38 eV above r²SCAN's, whose gap is 4.33 eV with the supercell's settings. Unless it is said below, a deep level stays put while those edges move, so its depth changes by that edge's shift.", "With r²SCAN, VASP also relaxed the states that are stable or nearly so in a larger supercell, of 190 atoms whose images lie 13.7 Å apart, and corrected them likewise. That changed their energies by +0.50 eV at +6, +0.46 eV at +5, +0.10 eV at +4, −0.01 eV at +3, 0.00 eV at +2, −0.01 eV at +1, +0.02 eV at 0, −0.03 eV at −1 and +0.01 eV at −2. The results include those changes, while the structures and the relaxation that follows a capture are the first cell's. Any other charge takes the change of the nearest one that was repeated. Counting from the valence-band top, the first cell alone gave (+6/+4) at 2.84 eV; (+4/−2) at 3.41 eV. A still larger cell might move (+6/+4) and the formation energy by up to as much again, either way.", "The level (+6/+4) takes more than one electron at once (negative U), and there the charge +5 lies 1.33 eV higher. The level (+4/−2) takes more than one electron at once (negative U), and there the charge +3 lies 0.29 eV higher, +2 lies 0.29 eV higher, +1 lies 0.28 eV higher, 0 lies 0.16 eV higher and −1 lies 0.02 eV higher.", "At a charge of −2, it has 2 Ta at 1.90 Å and 2 Li at 2.07 to 2.21 Å, where O had 2 Ta at 1.91 to 2.07 Å and 2 Li at 2.04 to 2.28 Å. At a charge of +4, it has 2 O at 1.30 Å, where O had 2 Ta at 1.91 to 2.07 Å and 2 Li at 2.04 to 2.28 Å (of which 2 Li are now 2.55 to 3.95 Å away and 2 Ta are now 2.29 to 2.71 Å away), and lies 1.7 Å off the site, and one Li atom has moved 1.3 Å away from the defect's site.", "At a charge of +2 it or the atoms near it can rearrange, but the best such structure that was found misses being stable by 0.29 eV where it comes nearest: it has 1 O at 1.30 Å and 1 Ta at 2.12 Å, where O had 2 Ta at 1.91 to 2.07 Å and 2 Li at 2.04 to 2.28 Å (of which 2 Li are now 2.70 to 3.39 Å away and 1 Ta is now 2.28 Å away), and lies 1.1 Å off the site, and one Li atom has moved 1.0 Å away from the defect's site.", "Of that relaxation, 0.35 eV is the correction for the cell's size, mostly for the ions' polarisation beyond it. The motion and its forces are only those within the cell. By the forces that set off that motion, the phonons' mean energy is 70 meV, and so the Huang–Rhys factor is 16. That makes the band 0.65 eV wide at half its height in the cold, and 0.70 eV at 300 K. The two states' parabolas cross 1.2 eV up, which is the classical barrier to capture without light. Any error in HSE06's gap passes into these energies. That isn't among the levels above, since the state at a charge of −1 misses being stable by 0.02 eV where it comes nearest. In that state, with one unpaired electron and 59% of the atoms' spin on one C, it has 2 Ta at 1.98 to 2.02 Å and 2 Li at 2.10 to 2.24 Å, where O had 2 Ta at 1.91 to 2.07 Å and 2 Li at 2.04 to 2.28 Å. Stiff modes rule the phonons' mean energy, so the Huang–Rhys factor is a lower bound. The hole is taken from its band's edge, though by this method it first traps itself in this crystal, by 0.79 eV, which would lower the zero-phonon line by as much. In our tests of an earlier version of this method in GaN, emission peaks were 0.15 to 0.9 eV too low, or 4 to 26% of its gap.", "At a charge of +6 the correction for the cell's size is 1.7 eV. It takes the charge as a point, and hasn't been tested here at so high a charge, so what rests on that state is less sure than usual. The study stops at a charge of +6, though the defect may have more electrons to lose. So a level may be missing, and the formation energy too high where the Fermi level is low.", "With the Fermi level at the valence-band top, the formation energy is −10.45 eV at a charge of +5. By these runs that charge is never stable.", "O₂ is taken as no richer than at 1000 K and 1 bar, and all else is at 0 K. With the Fermi level less than 2.40 eV above the valence-band top its energy is below zero, so it would form until it had pushed the Fermi level back.", "The size correction reaches 1.7 eV in the first supercell, so the energy at a charge of +6 is less sure. In such a compound of Ta, HSE06's gap may be too wide as well as too narrow, and the levels' depths err with it. The edges' error also passes into the formation energies of charged states, and of those with a shallow or localised carrier.", "The chemical potentials rest on energies at 0 K in r²SCAN, by our DFT code, of the elements, the host and any competing phases, each relaxed within its symmetry and searched for lower magnetic states in small cells. Those phases were picked from lists of known and predicted crystals by earlier calculations and learned potentials' estimates, so one may have been missed. Unmeasured cells that seem to be only the host with a little of the guest weren't counted.", "At a charge of +6 it has moved so far that it is really an interstitial beside a vacancy."], "on HSE06": ["Our DFT code then relaxed the perfect cell and ten of the defect's structures in HSE06, on the same lattice. The perfect cell's atoms moved by up to 0.02 Å, which gained 0.08 eV, and the defect's structures were given the same moves beforehand. The valence-band top and the gap of 5.43 eV are HSE06's by our DFT code for the crystal's own cell, whose atoms were relaxed likewise, but on a k-mesh and with its symmetry kept. That narrowed the gap by 0.01 eV.", "At each structure's end our DFT code searched for a lower electronic state, with the net spin free. The atoms were held in that search, so it can miss a state that is lower only once they have moved. For the states that count it found none more than 0.03 eV lower.", "Last, this hybrid relaxed the defect straight from each supplied structure. At +6 and +5 that gave the state that counts, whose gain on relaxing is from there.", "With r²SCAN, VASP also relaxed the states that are stable or nearly so in a larger supercell, of 190 atoms whose images lie 13.7 Å apart, and corrected them likewise. That changed their energies by +0.50 eV at +6, +0.46 eV at +5, +0.10 eV at +4, −0.01 eV at +3, 0.00 eV at +2, −0.01 eV at +1, +0.02 eV at 0, −0.03 eV at −1 and +0.01 eV at −2. HSE06 wasn't run in that cell, and its energies at those charges are given the same changes. A still larger cell might move a level by up to as much again, either way. Any other charge takes the change of the nearest one that was repeated.", "As the Fermi level rises through the gap, the defect's charge goes from +6 to +4, then −2. (+6/+4) lies 2.85 eV above the valence-band top and 2.58 eV below the conduction-band bottom. It takes more than one electron at once (negative U), and there the charge +5 lies 1.09 eV higher. (+4/−2) lies 3.55 eV above the valence-band top and 1.88 eV below the conduction-band bottom. It takes more than one electron at once (negative U), and there the charge +3 lies 0.39 eV higher, +2 lies 0.34 eV higher, +1 lies 0.40 eV higher, 0 lies 0.37 eV higher and −1 lies 0.16 eV higher.", "Counting from the valence-band top, the study from r²SCAN's energies, in HSE06's gap of 5.44 eV on r²SCAN's structure, has (+6/+4) at 2.64 eV; (+4/−2) at 3.40 eV.", "At a charge of −2, it has 2 Ta at 1.89 to 1.92 Å and 2 Li at 2.07 to 2.21 Å, where O had 2 Ta at 1.90 to 2.07 Å and 2 Li at 2.05 to 2.28 Å.", "The defect's own relaxation in HSE06 gained 0.09 eV at +6, 0.10 eV at +5, 0.05 eV at +4, 0.03 eV at +3, 0.03 eV at +2, 0.01 eV at +1, 0.01 eV at 0, 0.01 eV at −1 and 0.02 eV at −2.", "The following capture's numbers are only for information, and aren't settled, since one of its two states isn't counted as stable. At a charge of −2 the defect can capture a hole from the valence-band top, which frees 3.39 eV. The atoms then move, by 2.3 amu^½ Å in mass-weighted distance, and give 1.04 eV to phonons, so the emission peaks at 2.35 eV. Of that relaxation, 0.37 eV is the correction for the cell's size, mostly for the ions' polarisation beyond it. The motion and its forces are only those within the cell. By the forces that set off that motion, the phonons' mean energy is 71 meV, and so the Huang–Rhys factor is 15. That makes the band 0.64 eV wide at half its height in the cold, and 0.68 eV at 300 K. The two states' parabolas cross 1.3 eV up, which is the classical barrier to capture without light. Any error in HSE06's gap passes into these energies. This capture is at the level (−1/−2), 3.39 eV above the valence-band top and 2.04 eV below the conduction-band bottom. That isn't among the levels above, since the state at a charge of −1 misses being stable by 0.16 eV where it comes nearest. In that state, with one unpaired electron and 56% of the atoms' spin on one C, it has 2 Ta at 1.98 to 2.03 Å and 2 Li at 2.11 to 2.25 Å, where O had 2 Ta at 1.90 to 2.07 Å and 2 Li at 2.05 to 2.28 Å.", "At a charge of +6 the correction for the cell's size is 1.8 eV. It takes the charge as a point, and hasn't been tested here at so high a charge, so what rests on that state is less sure than usual. The study stops at a charge of +6, though the defect may have more electrons to lose. So a level may be missing where the Fermi level is low.", "In such a compound of Ta, HSE06's gap may be too wide as well as too narrow, and the levels' depths err with it.", "At a charge of +6 it has moved so far that it is really an interstitial beside a vacancy."], "on DD-RSH-CAM": ["Our DFT code then relaxed the perfect cell and ten of the defect's structures in DD-RSH-CAM, on the same lattice. The perfect cell's atoms moved by up to 0.04 Å, which gained 0.30 eV, and the defect's structures were given the same moves beforehand. The valence-band top and the gap of 6.54 eV are DD-RSH-CAM's by our DFT code for the crystal's own cell, whose atoms were relaxed likewise, but on a k-mesh and with its symmetry kept. That narrowed the gap by 0.01 eV. DD-RSH-CAM's share of exact exchange falls from 100% at short range to 22% at long range, which is the inverse of the crystal's electronic permittivity, and is half way between at 0.3 Å. Where a band edge is made of d levels whose shell isn't full, DD-RSH-CAM's gap can be far too wide: by 1 to 3 eV in the monoxides from MnO to NiO (Liu et al., 2020, J. Phys.: Condens. Matter 32, 015502). In our tests it is 0.7 eV too wide in TiO₂, whose shell is empty, and in LiCoO₂, whose cobalt has no moment, it is 6.5 eV where HSE06 gives 4.2.", "At each structure's end our DFT code searched for a lower electronic state, with the net spin free. The atoms were held in that search, so it can miss a state that is lower only once they have moved. For the states that count it found none more than 0.03 eV lower.", "Last, this hybrid relaxed the defect straight from each supplied structure. At +6 and +5 that came to no usable end.", "With r²SCAN, VASP also relaxed the states that are stable or nearly so in a larger supercell, of 190 atoms whose images lie 13.7 Å apart, and corrected them likewise. That changed their energies by +0.50 eV at +6, +0.46 eV at +5, +0.10 eV at +4, −0.01 eV at +3, 0.00 eV at +2, −0.01 eV at +1, +0.02 eV at 0, −0.03 eV at −1 and +0.01 eV at −2. DD-RSH-CAM wasn't run in that cell, and its energies at those charges are given the same changes. A still larger cell might move a level by up to as much again, either way. Any other charge takes the change of the nearest one that was repeated.", "As the Fermi level rises through the gap, the defect's charge goes from +4 to −2. (+4/−2) lies 4.37 eV above the valence-band top and 2.17 eV below the conduction-band bottom. It takes more than one electron at once (negative U), and there the charge +3 lies 0.47 eV higher, +2 lies 0.38 eV higher, +1 lies 0.45 eV higher, 0 lies 0.37 eV higher and −1 lies 0.18 eV higher.", "Counting from the valence-band top, the study from r²SCAN's energies, in HSE06's gap of 5.4 eV, has (+6/+4) at 2.64 eV; (+4/−2) at 3.40 eV. That puts (+6/+4) 2.79 eV and (+4/−2) 2.04 eV below HSE06's conduction-band bottom.", "At a charge of −2, it has 2 Ta at 1.89 to 1.92 Å and 2 Li at 2.08 to 2.22 Å, where O had 2 Ta at 1.90 to 2.06 Å and 2 Li at 2.06 to 2.29 Å.", "The defect's own relaxation in DD-RSH-CAM gained 0.14 eV at +4, 0.07 eV at +3, 0.07 eV at +2, 0.05 eV at +1, 0.03 eV at 0, 0.03 eV at −1 and 0.04 eV at −2.", "The following capture's numbers are only for information, and aren't settled, since one of its two states isn't counted as stable. At a charge of −2 the defect can capture a hole from the valence-band top, which frees 4.20 eV. The atoms then move, by 2.4 amu^½ Å in mass-weighted distance, and give 1.14 eV to phonons, so the emission peaks at 3.06 eV. Of that relaxation, 0.38 eV is the correction for the cell's size, mostly for the ions' polarisation beyond it. The motion and its forces are only those within the cell. By the forces that set off that motion, the phonons' mean energy is 72 meV, and so the Huang–Rhys factor is 16. That makes the band 0.67 eV wide at half its height in the cold, and 0.72 eV at 300 K. The two states' parabolas cross 2.1 eV up, which is the classical barrier to capture without light. Any error in DD-RSH-CAM's gap passes into these energies. This capture is at the level (−1/−2), 4.20 eV above the valence-band top and 2.35 eV below the conduction-band bottom. That isn't among the levels above, since the state at a charge of −1 misses being stable by 0.18 eV where it comes nearest. In that state, with one unpaired electron and 57% of the atoms' spin on one C, it has 2 Ta at 1.98 to 2.04 Å and 2 Li at 2.12 to 2.26 Å, where O had 2 Ta at 1.90 to 2.06 Å and 2 Li at 2.06 to 2.29 Å.", "The search was cut short on the side of more positive charges, so one that isn't counted may be stable near the valence band.", "No stable state was found at +6, but the search can miss the new bonds by which this C would give up its last two electrons. So a level may be missing, and the formation energy too high."]}, "run_times": ["HSE06 single point, with a search for lower states, in our DFT code, 2 runs (80 atoms): 491 to 661 s each on 8 vCPUs (AMD EPYC).", "HSE06 relaxation, with a search for lower states, in our DFT code, 11 runs (80 atoms): 562 to 3,132 s each on 8 vCPUs (AMD EPYC, Intel Xeon).", "HSE06 band edges of the host in our DFT code (10 atoms): 16 s on 16 vCPUs (AMD EPYC).", "HSE06 relaxation of the host's own cell in our DFT code (10 atoms): 72 s on 8 vCPUs (Intel Xeon).", "HSE06 band edges of the host in our DFT code (10 atoms): 183 s on 8 vCPUs (Intel Xeon).", "DD-RSH-CAM single point, with a search for lower states, in our DFT code, 2 runs (80 atoms): 1,045 to 1,283 s each on 8 vCPUs (AMD EPYC, Intel Xeon).", "DD-RSH-CAM relaxation, with a search for lower states, in our DFT code, 11 runs (80 atoms): 509 to 3,642 s each on 8 vCPUs (AMD EPYC, Intel Xeon).", "DD-RSH-CAM band edges of the host in our DFT code (10 atoms): 32 s on 16 vCPUs (AMD EPYC).", "DD-RSH-CAM relaxation of the host's own cell in our DFT code (10 atoms): 115 s on 8 vCPUs (AMD EPYC).", "DD-RSH-CAM band edges of the host in our DFT code (10 atoms): 120 s on 8 vCPUs (AMD EPYC).", "HSE06 single point of a reference in our DFT code, 2 runs (2 to 4 atoms): 10 to 24 s each on 8 vCPUs (AMD EPYC).", "r²SCAN single point, with a search for lower states, in our DFT code, 4 runs (80 atoms): 45 to 217 s each on 8 vCPUs (AMD EPYC, Intel Xeon).", "r²SCAN single point of a reference in our DFT code, 2 runs (2 to 4 atoms): 4 to 9 s each on 8 vCPUs (AMD EPYC).", "G₀W₀ of the host in our DFT code (10 atoms): 7 s on 16 vCPUs (AMD EPYC).", "G₀W₀ of a doped supercell in our DFT code, 2 runs (80 atoms): 55 to 99 s each on 16 vCPUs (AMD EPYC, Intel Xeon)."]}